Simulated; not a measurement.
{"formula": "Zr3Co2In2", "space_group": "Cmmm", "property": "magnetic ground state among collinear orders", "method": {"name": "r²SCAN", "program": "dft", "known_error": "On metals of V to Ni other than oxides and halides in our tests, it told rightly whether a magnet has a net moment or is an antiferromagnet in 82 of 96, made strong magnets' net moments 14% too large on average, and gave moments to 13 of 22 that have no magnetic order. Its competing phases and elements may have used any of our builds. Put on one zero, their energies agreed within 0.13 meV per atom in nine of ten, but about one magnetic run in fifty ended in another state."}, "notes": ["The moments are spins alone, and a site's is that within a sphere whose radius is about 0.4 of its atom's shortest bond.", "r²SCAN puts the magnetic metals Cr, Fe and Co too low in energy beside many of their compounds, so one that has been made can seem unstable, most of all where that element is among its competing phases.", "Plain r²SCAN's moments in the antiferromagnetic metals that we tested were about right where the measured ones are large, but 1 to 2 μB too high where those are about 2 μB or less. Plain r²SCAN also gives moments, small or large, to many metals that have no magnetic order."], "caution": "Some of these results are doubtful; see the notes after them.", "structure": {"cell": {"a": 3.449, "b": 21.664, "c": 3.561}, "sites": [["Zr", "2a", 0, 0, 0], ["Zr", "4i", 0, 0.176, 0], ["Co", "4j", 0, 0.285, 0.5], ["In", "4j", 0, 0.4133, 0.5]], "relaxed_in": "r²SCAN", "starting_structure": "a calculated one from the Alexandria database"}, "values": {"magnetic_order": "antiferromagnetic", "kind_of_order_is_decided_in_this_method": true, "net_moment_μB_per_formula_unit": 0.0, "site_moments_μB": {"Co": [1.21, -1.21]}, "list_of_orders": [{"order": "the ground state's order (spins opposed in none of the Co–Co pairs at 2.30 Å, all at 3.56 Å and none at 9.32 Å)", "energy_meV_per_magnetic_atom": -30}, {"order": "spins opposed in none of the Co–Co pairs at 2.30 Å, all at 3.56 Å and all at 9.32 Å", "energy_meV_per_magnetic_atom": -30}, {"order": "parallel spins", "energy_meV_per_magnetic_atom": 0}, {"order": "spins opposed in none of the Co–Co pairs at 2.30 Å, none at 3.56 Å and all at 9.32 Å", "energy_meV_per_magnetic_atom": 1.9}]}, "ground_state": {"method": "r²SCAN", "program": "dft", "energy_above_hull_meV_per_atom": 59}, "notes_on_the_results": {"notes": ["By their coarse meshes of k-points, the list's energies can be several meV off.", "Spins are parallel out to 3.45 Å, and opposed in all of the Co–Co pairs at 3.56 Å and in all at 4.24 Å. The spins form alternating (001) layers, 3.6 Å apart.", "This is the lowest state found from 25 collinear starts. The list's distances and energies, per Co, are from rougher runs with fewer k-points, on one structure close to the final one. With the two compared states relaxed and with the full k-points, this state lies 19.5 meV per Co below parallel spins. The list leaves out further states, from +41 up."]}}